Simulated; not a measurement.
{"formula": "MgAl2S4", "space_group": "Pnma", "property": "point defect", "of": {"defect": "Si on Al's site", "site": ["Al", "4c", 0.4149, 0.25, 0.91]}, "method": {"name": "DD-RSH-CAM supercell at one k-point, with the atoms held where r²SCAN left them after a search in PBEsol, and corrected for its size", "program": "VASP 6.6.1, with our DFT code for the band gap and the permittivities, and pydefect 0.10.1 for the correction", "known_error": "Seventeen donors' levels were 0.19 eV from measured ones on average, but the six deeper than 0.1 eV were 0.4 off and the worst 1.7."}, "notes": ["VASP then ran DD-RSH-CAM on four of the defect's structures and on the perfect cell, with the atoms held. Those are the states that were stable in r²SCAN or might become so, and the hybrid hasn't tested any other charge. The valence-band top is the perfect cell's highest level, moved by r²SCAN's step from its k-point to the true top, and the gap of 4.7 eV is DD-RSH-CAM's by our DFT code. DD-RSH-CAM's share of exact exchange falls from 100% at short range to 20% at long range, which is the inverse of the crystal's electronic permittivity, and is half way between at 0.4 Å.", "Only the nearest neighbours are listed, so longer bonds may be left out.", "The remaining notes are on the crystal's structure and ground state.", "The gap in r²SCAN is typically 20 to 30% too narrow, by our tests."], "caution": "The crystal's structure or ground state is in some doubt; see the notes after the results.", "structure": {"cell": {"a": 12.549, "b": 7.234, "c": 5.925}, "sites": [["Mg", "4c", 0.2347, 0.25, 0.4979], ["Al", "4a", 0, 0, 0], ["Al", "4c", 0.4149, 0.25, 0.91], ["S", "4c", 0.0739, 0.25, 0.7711], ["S", "4c", 0.4158, 0.25, 0.2868], ["S", "8d", 0.158, 0.5048, 0.2396]], "relaxed_in": "r²SCAN", "starting_structure": "a measured one from the Crystallography Open Database"}, "values": {"host_band_gap_eV": 4.73, "stable_charges": [1, -1], "transition_levels": [{"charges": "+1/-1", "above_valence_band_eV": 3.62, "below_conduction_band_eV": 1.11}]}, "ground_state": {"method": "r²SCAN", "program": "our DFT code", "energy_above_hull_meV_per_atom": 0, "magnetic_order": "none"}, "notes_on_the_results": {"notes": ["Charges from +1 to −1 were calculated, in a supercell of 112 atoms whose images lie 13.9 Å apart. There, at one mean-value k-point, away from Γ, VASP relaxed 13 defect structures with PBEsol, and then, with r²SCAN, the best at each charge that the defect held. A relaxation stops, often at its first step in the second functional, once it is predicted to gain under 4 meV more in the first or 8 meV in the second, and that gain is counted. One that runs out of steps may have up to 50 meV left. The size correction (after Kumagai and Oba) uses a static permittivity of 9.3 to 10.1 by axis. Of two sites it is on the one that is lowest at a charge of +1, by 0.80 eV in PBEsol. Its other charges were started only there, and on another site its levels may differ.", "As the Fermi level rises through the gap, the defect's charge goes from +1 to −1. (+1/−1) lies 3.62 eV above the valence-band top and 1.11 eV below the conduction-band bottom. It takes more than one electron at once (negative U), and there the charge 0 lies 0.49 eV higher.", "Counting from the valence-band top, the study from r²SCAN's energies, in HSE06's gap of 4.1 eV, has (+1/−1) at 3.24 eV. That puts (+1/−1) 0.82 eV below HSE06's conduction-band bottom.", "At a charge of +1, it has 4 S at 2.13 to 2.16 Å, where Al had 4 S at 2.23 to 2.27 Å. At a charge of −1, it has 3 S at 2.17 to 2.22 Å and 1 Al at 2.53 Å, where Al had 4 S at 2.23 to 2.27 Å (of which 1 S is now 3.68 Å away), and lies 1.4 Å off the site.", "The remaining notes are on the crystal's structure and ground state.", "Only estimates put some other structures of this formula higher, so one may still be lower. They rest on stored DFT results in ABINIT's r²SCAN, shifted by a fit to the scale of our DFT code's r²SCAN. Only the shift depends on structures that a learned potential relaxed."]}, "run_times": {"this_property": ["Our DFT code, r²SCAN DFPT permittivity and Born charges with their ground state (28 atoms, 16 k-points, further k-points of its own for the field's response): 2.2 min on 4 vCPUs (Intel Xeon Platinum 8488C).", "Our DFT code, RPA@r²SCAN dielectric matrix at one q-point with its ground state (28 atoms, 2 k-points, 2,244 empty bands, 100 eV screening cutoff): 2.1 min on 16 vCPUs (AMD EPYC).", "Our DFT code, DD-RSH-CAM single point (28 atoms, 18 k-points): 1.8 min on 16 vCPUs (AMD EPYC).", "Our DFT code, DD-RSH-CAM's screened stand-in single point with band energies (28 atoms, 18 k-points, bands at 4 k-points): 3.3 min on 16 vCPUs (AMD EPYC).", "Our DFT code, r²SCAN single point (28 atoms, 16 k-points): 13 s on 4 vCPUs (AMD EPYC).", "Our DFT code, HSE06 single point with band energies (28 atoms, 18 k-points, bands at 4 k-points): 3.2 min on 16 vCPUs (AMD EPYC).", "Our DFT code, r²SCAN single point with band energies (28 atoms, 40 k-points, bands at 4 k-points): 18 s on 4 vCPUs (AMD EPYC).", "Our DFT code, r²SCAN DFPT Γ-point phonons, permittivity and Born charges with their ground state (28 atoms, 16 k-points, further k-points of its own for the field's response): 67 s on 16 vCPUs (AMD EPYC).", "pydefect, finite-size charge corrections, 18 runs: 2 to 4 s each on 4 vCPUs, summing to 46 s.", "Its runs, timed or not, include those on the perfect crystal, and the semilocal search for the defect's structures."]}}